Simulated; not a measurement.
{"formula": "Hf3Co2Pd2As4", "space_group": "Pm", "property": "band gap", "method": {"name": "HSE06, without phonons or spin–orbit coupling", "program": "dft", "known_error": "In our tests HSE06 closed several narrow gaps, of up to 0.3 eV, and an optical one of 0.75 eV. A zero can also be false where the real crystal has a lower symmetry."}, "notes": ["The run keeps the crystal's symmetry, so it could miss a gap that needs orbitals or charges to order.", "The remaining notes are on the crystal's structure and ground state.", "r²SCAN puts the magnetic metals Cr, Fe and Co too low in energy beside many of their compounds, so one that has been made can seem unstable, most of all where that element is among its competing phases.", "r²SCAN can give a metal moments that are too large, or that the real one lacks, and can choose the wrong order."], "caution": "The crystal's structure or ground state is in some doubt; see the notes after the results.", "structure": {"cell": {"a": 6.49, "b": 3.879, "c": 7.324, "beta": 92.03}, "sites": [["Hf", "1a", 0, 0, 0], ["Hf", "1a", 0.4872, 0, 0.8623], ["Hf", "1b", 0.5469, 0.5, 0.475], ["Co", "1a", 0.395, 0, 0.224], ["Co", "1b", 0.6498, 0.5, 0.1147], ["Pd", "1a", 0.8748, 0, 0.6077], ["Pd", "1b", 0.1803, 0.5, 0.7373], ["As", "1a", 0.263, 0, 0.5226], ["As", "1a", 0.7596, 0, 0.2812], ["As", "1b", 0.279, 0.5, 0.0875], ["As", "1b", 0.7711, 0.5, 0.8124]], "relaxed_in": "r²SCAN", "starting_structure": "a calculated one from the Open Quantum Materials Database"}, "values": {"band_gap_eV": 0.0}, "ground_state": {"method": "r²SCAN", "program": "dft", "energy_above_hull_meV_per_atom": 35, "band_gap_eV": 0.0, "band_gap_with_spin_orbit_eV": 0.0, "magnetic_order": "ferromagnetic", "kind_of_order_is_decided_in_this_method": false}, "notes_on_the_results": {"notes": ["It isn't counted as a half-metal in HSE06: the minority spin has a gap of 0.07 eV, but the Fermi level lies at or beyond its upper edge.", "The remaining notes are on the crystal's structure and ground state.", "The magnetic order is undecided, since the lowest states are too close to rank with confidence."]}, "run_times": {"this_property": ["HSE06 single point with band energies (11 atoms, 105 k-points, bands at 13 k-points, spin-polarised): 2.7 min on 16 vCPUs (AMD EPYC).", "HSE06 single point (11 atoms, 105 k-points, spin-polarised): 97 s on 16 vCPUs (AMD EPYC).", "Together these used 69 vCPU-minutes."]}}